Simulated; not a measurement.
{"formula": "InGeNbO6", "space_group": "P4_2nm", "property": "effective masses", "method": {"name": "r²SCAN without spin–orbit coupling or phonons, as the bare bands' conductivity masses, averaged over each edge's carriers at 300 K", "program": "The DFT code and BoltzTraP2 26.3.1", "known_error": "In our tests against HSE06 with spin–orbit coupling, r²SCAN's mean masses were 8% off for the electrons of 12 semiconductors and 13% off for the holes of nine, which were mostly too light."}, "notes": ["A carrier's mass is the harmonic mean over directions.", "The distance to the next band is the least at one k-point, among the states within 0.1 eV of the edge.", "The remaining notes are on the crystal's structure and ground state.", "The gap in r²SCAN is typically 20 to 30% too narrow, by our tests."], "values": {"electron_mass_mₑ": 1.0, "electron_masses_by_direction_mₑ": {"in the ab plane": 1.4, "along c": 0.66}, "electron_density_of_states_mass_mₑ": 1.1, "effective_density_of_conduction_states_at_300_K_per_cm3": 2.7e+19, "conduction_bottom_at": "Γ", "distance_to_the_next_conduction_band_eV": 0.89, "hole_mass_mₑ": 1.8, "hole_masses_by_direction_mₑ": {"in the ab plane": 1.7, "along c": 2.3}, "hole_density_of_states_mass_mₑ": 1.8, "effective_density_of_valence_states_at_300_K_per_cm3": 6e+19, "valence_top_at": "Γ", "distance_to_the_next_valence_band_eV": 0.27}, "structure": {"cell": {"a": 4.687, "c": 9.209}, "sites": [["In", "2a", 0, 0, 0], ["Ge", "2a", 0, 0, 0.3312], ["Nb", "2a", 0, 0, 0.6699], ["O", "4c", 0.1794, 0.1794, 0.4915], ["O", "4c", 0.1988, 0.1988, 0.1831], ["O", "4c", 0.2131, 0.2131, 0.8165]], "relaxed_in": "r²SCAN", "starting_structure": "a calculated one from the Alexandria database"}, "ground_state": {"method": "r²SCAN", "program": "dft", "energy_above_hull_meV_per_atom": 67, "magnetic_order": "none"}, "run_times": {"this_property": ["r²SCAN single point with band energies, 2 runs (18 atoms, 75 k-points): 10 s (bands at 3 k-points) and 20 s (bands at 40 k-points) on 4 vCPUs (AMD EPYC).", "r²SCAN single point with band energies, 4 runs (18 atoms, 75 k-points): from 12 s (bands at 101 k-points) to 25 s (bands at 320 k-points) on 16 vCPUs (AMD EPYC), summing to 75 s.", "BoltzTraP2, band interpolation and Boltzmann transport (18 atoms, 4 bands, 220 irreducible k-points): 7 s on 4 vCPUs (AMD EPYC).", "Together these used 22 vCPU-minutes."]}}